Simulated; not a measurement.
{"material": "amorphous SiO₂/largely crystalline HfO₂ with an oxide layer of 50% Ce and 50% W", "family": "dipole layers between amorphous silica and largely crystalline hafnia", "design": {"dopant": "Ce", "codopant": "W", "share": 50}, "added_cations_1e14_per_cm2": {"Ce": 3.63, "W": 3.63}, "method": "Learned potentials made this structure. NEP89 quenched the two films, and PET-MAD relaxed them, and then, with every mass set to 25 u, melted the middle of the stack at 5000 K, held it at 3200 K for 4.5 ps, cooled it to 1400 K in 9 ps and then to 100 K, and relaxed it. r²SCAN at 500 eV (PAW, Γ point, dipole correction) then relaxed it for up to 12 steps, towards 0.12 eV/Å. Atoms tagged 0 stayed where the potentials put them, and those tagged 2 moved as one body. The undoped stacks' and crystalline oxides' values were calculated beforehand in the DFT code, with the same PAW files. A threshold shift is the vacuum step of a blank, which is the same stack with a layer of HfO₂, less this stack's.", "check_against_measurements": "This method missed its check: for six elements, differences between mean shifts were 0.32 V off, where 0.25 was allowed and predicting no change gives 0.44. That supports a large change's direction, and not its size. The other quantities are unchecked. No measured shift was compared for Ce. No measured shift was compared for W.", "limits": "There is no silicon channel, gate metal or fixed charge, and the layer was put at the interface by hand. The potentials have no explicit long-range electrostatics. PET-MAD's energies favour large dipoles more than r²SCAN's do, so it probably exaggerates differences between layers. The slab's free faces can set its gap. The melt's height is fixed by an assumed volume for each oxide, which the added thickness mostly repeats.", "note": "This is one small glass. Its step scatters from glass to glass by 0.6 to 1.2 V, depending on the layer, so only the mean of many is a prediction. A state's shares are as the DFT code divides it among the atoms, and another division would give other shares.", "zero_of_the_shifts": "The blank only adds HfO₂ to HfO₂, which should shift nothing, yet its vacuum step lies 0.26 ± 0.05 V from that of the stack with no layer, for an unknown cause. So the zero of these shifts is unsure by about that much, and those from the blank were mostly more negative than the measured ones.", "threshold_shift_of_all_cells_V": {"mean": -0.465, "standard_error": 0.059, "cells": 124, "mean_from_the_stack_with_no_layer": -0.196}, "r2SCAN": {"vacuum_step_hafnia_less_silica_eV": -1.656, "slab_gap_eV": 1.354, "highest_filled_state_shares": {"Si": 0.0, "O": 0.94, "Hf": 0.05, "Ce": 0.0, "W": 0.0}, "lowest_empty_state_shares": {"Si": 0.0, "O": 0.04, "Hf": 0.0, "Ce": 0.96, "W": 0.0}, "threshold_shift_V": 0.176, "largest_force_left_eV_per_angstrom": 0.083, "dopants": {"Ce": {"effective_coordination_number": 4.01, "oxygen_bond_angstrom": 2.142, "share_of_its_oxygens_on_Si": 0.44, "share_of_its_oxygens_on_Hf": 0.44}, "W": {"effective_coordination_number": 4.54, "oxygen_bond_angstrom": 1.831, "share_of_its_oxygens_on_Si": 0.0, "share_of_its_oxygens_on_Hf": 0.85}}, "Si_O_Si_bridges": 42, "oxygens_on_one_Si": 12, "O_O_bonds": 0}, "structure_from_the_learned_potentials": {"cell_angstrom": [10.5, 10.5, 30.0], "elements": "Si O Si O O O O O O Si O O Si O O O Si O O O Si O O O Si O O O O O Si O Si Si Si Si Si Si O O O O O Si Si O O O Si O O Si O Si Si O O Si O Si O O O O Si O O O O O Si O O Hf O O O O O O O O Hf Hf O Hf O O Hf O O O O O O O O O Hf Hf Hf Hf Hf Hf Hf O Hf O O O O O Hf Hf Hf Hf O O O Hf O O O Hf O O O Hf O O O O O Hf Hf O O O O Hf O Hf O O O O Ce O O O W W O O O O O O O O W O Ce O O W O Ce O O O Ce", "tags": "0010100110000100011111110000010100001110001101101101011001100100011011102112212211121121212121122212121112211112112122112222112222121221121212211111111111111111111111111111", "positions_angstrom": [[4.132, 8.754, 5.829], [2.688, 8.373, 5.127], [4.558, 8.466, 13.627], [7.721, 10.191, 6.19], [3.812, 6.992, 13.712], [3.812, 10.216, 6.437], [1.936, 1.716, 5.948], [4.79, 4.803, 10.464], [4.547, 10.436, 9.919], [5.612, 3.394, 6.541], [0.353, 2.418, 8.037], [10.269, 0.332, 6.544], [8.254, 7.881, 8.365], [9.774, 5.376, 11.122], [8.756, 3.938, 7.8], [3.432, 5.638, 8.247], [9.342, 2.672, 8.631], [2.815, 2.107, 10.635], [2.261, 10.057, 10.31], [6.199, 2.605, 10.62], [3.661, 9.216, 10.595], [7.348, 4.816, 9.836], [9.257, 3.021, 10.188], [1.56, 6.135, 9.951], [0.407, 1.832, 6.499], [3.043, 1.366, 8.217], [9.001, 9.326, 8.347], [4.945, 4.82, 6.118], [0.233, 7.231, 5.449], [8.204, 7.056, 14.972], [9.237, 6.753, 5.887], [3.526, 7.788, 9.812], [8.638, 3.799, 6.173], [2.546, 6.866, 8.872], [3.883, 5.871, 6.692], [1.753, 7.31, 5.975], [0.483, 6.454, 11.167], [6.697, 2.709, 12.183], [3.705, 5.428, 16.698], [9.83, 2.774, 5.672], [2.514, 5.866, 5.797], [5.71, 3.415, 8.145], [2.243, 3.866, 12.366], [2.125, 2.242, 12.118], [7.04, 8.724, 5.971], [5.354, 3.149, 13.046], [4.149, 8.94, 12.1], [8.46, 1.379, 8.153], [5.957, 3.937, 9.7], [1.391, 6.521, 12.514], [4.424, 7.41, 6.717], [8.8, 8.339, 11.129], [5.634, 8.903, 5.167], [4.326, 2.314, 14.027], [8.554, 4.361, 10.852], [9.16, 6.843, 7.51], [8.917, 5.226, 5.46], [3.155, 0.841, 9.723], [7.952, 7.63, 9.909], [3.354, 1.25, 6.648], [6.888, 8.104, 7.493], [10.351, 7.895, 10.877], [7.098, 3.296, 5.876], [4.581, 2.198, 6.137], [8.854, 0.055, 7.303], [3.185, 1.553, 13.147], [7.404, 1.41, 12.74], [1.863, 7.658, 7.594], [8.208, 7.619, 12.45], [3.612, 3.397, 14.979], [7.747, 8.185, 13.908], [8.114, 7.74, 5.224], [9.191, 1.487, 24.818], [3.193, 3.356, 16.931], [6.13, 4.796, 17.931], [6.382, 1.485, 24.869], [9.192, 4.99, 24.816], [7.616, 6.377, 19.413], [1.452, 3.236, 23.057], [3.947, 8.486, 24.82], [9.404, 2.304, 14.752], [5.852, 2.912, 19.96], [9.098, 6.573, 16.636], [10.486, 10.234, 24.445], [5.665, 10.162, 17.64], [4.062, 3.368, 20.766], [3.942, 1.492, 24.814], [5.281, 5.185, 20.668], [7.819, 1.487, 23.346], [8.358, 1.516, 21.266], [3.983, 6.735, 22.86], [8.057, 8.439, 21.162], [9.198, 8.488, 24.819], [5.072, 8.615, 20.768], [8.009, 4.813, 21.249], [3.939, 4.99, 24.82], [6.381, 4.985, 24.87], [3.977, 3.243, 22.86], [9.297, 6.694, 20.601], [5.236, 6.736, 24.445], [4.206, 0.266, 16.388], [2.571, 4.988, 23.344], [9.392, 3.237, 20.766], [6.426, 1.463, 18.537], [3.811, 6.849, 20.705], [6.702, 3.237, 23.056], [10.489, 6.736, 24.441], [3.752, 9.341, 14.752], [2.945, 10.26, 19.259], [0.746, 9.486, 13.744], [1.405, 4.147, 17.302], [9.228, 3.235, 22.862], [1.33, 4.753, 19.211], [1.174, 1.012, 18.599], [7.819, 4.987, 23.345], [0.934, 7.974, 18.294], [9.231, 10.235, 22.861], [1.132, 4.987, 24.867], [0.528, 2.921, 19.621], [9.215, 10.175, 20.711], [1.132, 1.486, 24.873], [6.388, 8.488, 24.871], [6.705, 10.236, 23.053], [5.231, 3.237, 24.443], [2.73, 8.548, 21.265], [3.191, 1.469, 21.239], [6.707, 6.738, 23.059], [5.239, 10.235, 24.444], [1.455, 10.237, 23.057], [3.982, 10.233, 22.862], [10.391, 8.326, 20.088], [9.232, 6.738, 22.859], [0.557, 9.836, 17.869], [2.574, 8.488, 23.345], [2.568, 1.487, 23.346], [5.398, 0.46, 20.151], [2.775, 5.008, 21.194], [1.458, 6.738, 23.051], [10.266, 6.235, 18.572], [10.482, 3.235, 24.446], [7.92, 0.002, 19.144], [7.824, 8.487, 23.346], [1.139, 8.485, 24.868], [2.528, 1.32, 16.927], [4.923, 7.077, 18.94], [6.132, 8.391, 13.818], [6.796, 8.615, 18.887], [7.486, 1.948, 16.811], [3.142, 3.61, 19.048], [0.392, 7.366, 16.308], [9.033, 2.719, 16.398], [3.918, 10.16, 20.756], [8.82, 9.927, 11.27], [0.403, 0.53, 20.365], [8.46, 9.596, 14.21], [0.643, 1.682, 12.265], [5.061, 1.188, 14.911], [2.409, 6.681, 19.125], [5.506, 7.6, 16.446], [8.122, 3.387, 19.129], [6.759, 4.684, 19.528], [10.217, 1.864, 17.387], [9.391, 0.584, 12.987], [4.842, 2.071, 17.48], [7.798, 3.941, 12.224], [4.125, 7.023, 17.298], [0.003, 5.073, 20.835], [3.515, 5.405, 12.062], [8.314, 8.076, 17.627], [8.92, 4.524, 16.526], [2.823, 8.287, 17.018], [1.639, 8.026, 14.467]]}, "structure_after_r2SCAN": {"cell_angstrom": [10.5, 10.5, 30.0], "elements": "Si O Si O O O O O O Si O O Si O O O Si O O O Si O O O Si O O O O O Si O Si Si Si Si Si Si O O O O O Si Si O O O Si O O Si O Si Si O O Si O Si O O O O Si O O O O O Si O O Hf O O O O O O O O Hf Hf O Hf O O Hf O O O O O O O O O Hf Hf Hf Hf Hf Hf Hf O Hf O O O O O Hf Hf Hf Hf O O O Hf O O O Hf O O O Hf O O O O O Hf Hf O O O O Hf O Hf O O O O Ce O O O W W O O O O O O O O W O Ce O O W O Ce O O O Ce", "tags": "0010100110000100011111110000010100001110001101101101011001100100011011102112212211121121212121122212121112211112112122112222112222121221121212211111111111111111111111111111", "positions_angstrom": [[4.132, 8.754, 5.829], [2.688, 8.373, 5.127], [4.461, 8.295, 13.574], [7.721, 10.191, 6.19], [3.784, 6.787, 13.624], [3.812, 10.216, 6.437], [1.936, 1.716, 5.948], [4.739, 4.708, 10.466], [4.472, 10.452, 10.01], [5.612, 3.394, 6.541], [0.353, 2.418, 8.037], [10.269, 0.332, 6.544], [8.254, 7.881, 8.365], [9.756, 5.294, 11.137], [8.756, 3.938, 7.8], [3.432, 5.638, 8.247], [9.342, 2.672, 8.631], [2.632, 2.076, 10.591], [2.178, 10.007, 10.241], [6.174, 2.539, 10.595], [3.58, 9.194, 10.593], [7.315, 4.771, 9.88], [9.235, 2.975, 10.194], [1.553, 6.116, 9.944], [0.407, 1.832, 6.499], [3.043, 1.366, 8.217], [9.001, 9.326, 8.347], [4.945, 4.82, 6.118], [0.233, 7.231, 5.449], [7.988, 6.778, 14.923], [9.237, 6.753, 5.887], [3.53, 7.789, 9.779], [8.638, 3.799, 6.173], [2.546, 6.866, 8.872], [3.883, 5.871, 6.692], [1.753, 7.31, 5.975], [0.459, 6.375, 11.154], [6.653, 2.601, 12.164], [3.562, 5.101, 16.566], [9.83, 2.774, 5.672], [2.514, 5.866, 5.797], [5.71, 3.415, 8.145], [2.119, 3.713, 12.437], [2.008, 2.098, 12.104], [7.04, 8.724, 5.971], [5.279, 3.003, 13.007], [3.97, 8.844, 12.11], [8.46, 1.379, 8.153], [5.941, 3.883, 9.698], [1.368, 6.384, 12.504], [4.424, 7.41, 6.717], [8.734, 8.198, 11.147], [5.634, 8.903, 5.167], [4.269, 2.079, 13.936], [8.522, 4.29, 10.878], [9.16, 6.843, 7.51], [8.917, 5.226, 5.46], [3.074, 0.815, 9.711], [7.941, 7.535, 9.884], [3.354, 1.25, 6.648], [6.888, 8.104, 7.493], [10.309, 7.817, 10.929], [7.098, 3.296, 5.876], [4.581, 2.198, 6.137], [8.854, 0.055, 7.303], [3.143, 1.353, 13.01], [7.32, 1.291, 12.732], [1.863, 7.658, 7.594], [8.144, 7.416, 12.435], [3.515, 3.118, 14.898], [7.638, 7.975, 13.885], [8.114, 7.74, 5.224], [9.119, 1.128, 24.686], [3.058, 3.032, 16.832], [6.014, 4.412, 17.811], [6.31, 1.125, 24.736], [9.12, 4.63, 24.684], [7.497, 6.011, 19.274], [1.38, 2.876, 22.924], [3.875, 8.126, 24.687], [9.36, 2.073, 14.75], [5.761, 2.548, 19.866], [8.941, 6.275, 16.546], [10.414, 9.874, 24.313], [5.586, 9.833, 17.531], [3.967, 3.016, 20.636], [3.87, 1.132, 24.682], [5.184, 4.828, 20.532], [7.747, 1.127, 23.213], [8.276, 1.161, 21.135], [3.911, 6.376, 22.727], [7.955, 8.078, 21.018], [9.126, 8.128, 24.686], [4.981, 8.237, 20.642], [7.913, 4.448, 21.108], [3.867, 4.63, 24.688], [6.309, 4.626, 24.737], [3.905, 2.883, 22.727], [9.198, 6.342, 20.457], [5.164, 6.377, 24.313], [4.145, 0.022, 16.308], [2.499, 4.628, 23.211], [9.305, 2.871, 20.641], [6.35, 1.118, 18.445], [3.723, 6.486, 20.562], [6.63, 2.877, 22.923], [10.417, 6.377, 24.308], [3.632, 9.096, 14.732], [2.899, 9.909, 19.085], [0.65, 9.298, 13.697], [1.268, 3.795, 17.208], [9.156, 2.876, 22.729], [1.23, 4.411, 19.114], [1.081, 0.659, 18.482], [7.747, 4.627, 23.212], [0.807, 7.63, 18.17], [9.159, 9.875, 22.729], [1.06, 4.627, 24.734], [0.488, 2.567, 19.575], [9.13, 9.812, 20.59], [1.06, 1.126, 24.74], [6.316, 8.128, 24.738], [6.633, 9.876, 22.921], [5.159, 2.877, 24.311], [2.647, 8.207, 21.115], [3.092, 1.102, 21.089], [6.635, 6.378, 22.926], [5.167, 9.875, 24.311], [1.383, 9.877, 22.924], [3.91, 9.874, 22.73], [10.296, 7.97, 19.979], [9.16, 6.378, 22.726], [0.471, 9.494, 17.732], [2.502, 8.128, 23.213], [2.496, 1.127, 23.214], [5.325, 0.062, 20.039], [2.682, 4.654, 21.069], [1.386, 6.379, 22.919], [10.143, 5.898, 18.459], [10.41, 2.876, 24.313], [7.827, -0.344, 19.035], [7.752, 8.127, 23.214], [1.067, 8.125, 24.736], [2.414, 1.015, 16.813], [4.809, 6.726, 18.787], [6.036, 8.259, 13.719], [6.662, 8.288, 18.825], [7.36, 1.624, 16.697], [3.068, 3.306, 18.921], [0.223, 7.059, 16.174], [8.914, 2.434, 16.392], [3.817, 9.801, 20.62], [8.684, 9.776, 11.315], [0.32, 0.142, 20.234], [8.389, 9.344, 14.251], [0.548, 1.52, 12.294], [4.984, 0.927, 14.8], [2.301, 6.34, 19.006], [5.33, 7.28, 16.264], [8.028, 3.017, 18.989], [6.663, 4.324, 19.4], [10.066, 1.544, 17.394], [9.285, 0.402, 13.023], [4.744, 1.74, 17.399], [7.762, 3.83, 12.24], [3.986, 6.693, 17.16], [-0.103, 4.729, 20.712], [3.45, 5.189, 12.086], [8.23, 7.771, 17.59], [8.771, 4.237, 16.505], [2.637, 7.902, 16.88], [1.522, 7.844, 14.433]]}, "run_times": ["melt and quench of 2 cells with the learned potential PET-MAD, 64 runs (172 atoms): 3,196 to 5,453 s each on 4 vCPUs (AMD EPYC).", "r²SCAN relaxation, 128 runs (172 atoms): 432 to 8,788 s each on 16 vCPUs (AMD EPYC, Intel Xeon).", "HSE06 single point, 4 runs (172 atoms): 599 to 1,943 s each on 16 vCPUs (AMD EPYC, Intel Xeon)."]}